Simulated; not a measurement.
{"formula": "BaGa2O4", "space_group": "Ama2", "property": "Raman spectrum", "method": {"name": "harmonic modes at Γ, from force constants, Born charges and Raman tensors by perturbation theory in r²SCAN, with Placzek's formula for a powder's areas at 532 nm and 300 K, off resonance", "program": "The DFT code, with our own scripts for the modes, their symmetries and their areas", "known_error": "In our tests on 40 insulators, half of 110 measured Raman lines were met within 1.4%, and nine in ten within 7%; the line of largest area was the one that is measured strongest in 8 of 10 crystals (whose spectra we took from memory), and no efficiency was set against a measured one."}, "notes": ["Strongest means of largest area. Widths aren't calculated, and a narrow line may stand taller.", "Only a few kinds of bond are examined in naming a mode's motion, so it may also stretch others.", "The remaining notes are on the crystal's structure and ground state.", "The gap in r²SCAN is typically 20 to 30% too narrow, by our tests."], "caution": "Some of these results are doubtful; see the notes after them.", "structure": {"cell": {"a": 8.887, "b": 9.323, "c": 5.334}, "sites": [["Ba", "4b", 0.25, 0.0035, 0], ["Ga", "8c", 0.053, 0.3276, 0.0229], ["O", "4a", 0, 0, 0.6642], ["O", "4b", 0.25, 0.3007, 0.1188], ["O", "8c", 0.0398, 0.3248, 0.6795]], "relaxed_in": "r²SCAN", "starting_structure": "a calculated one from the Open Quantum Materials Database"}, "values": {"lines_allowed_by_symmetry": 39, "strongest_line_cm-1": 432, "strongest_line_percent_of_area": 21, "strongest_line_efficiency_1e-9_per_cm_per_sr": 46, "total_efficiency_1e-9_per_cm_per_sr": 220, "lines": [{"frequency_cm-1": 32, "symmetry": "B1", "area_percent_of_strongest": null, "kinetic_energy_and_motion": "O 52%, Ga 39%"}, {"frequency_cm-1": 56, "symmetry": "B2", "area_percent_of_strongest": 39, "kinetic_energy_and_motion": "O 95%"}, {"frequency_cm-1": 81, "symmetry": "B2", "area_percent_of_strongest": 3, "kinetic_energy_and_motion": "Ba 98%"}, {"frequency_cm-1": 96, "symmetry": "A1", "area_percent_of_strongest": 23, "kinetic_energy_and_motion": "Ba 98%"}, {"frequency_cm-1": 96, "symmetry": "A2", "area_percent_of_strongest": 12, "kinetic_energy_and_motion": "Ga 70%, O 29%"}, {"frequency_cm-1": 104, "symmetry": "A1", "area_percent_of_strongest": 2, "kinetic_energy_and_motion": "Ba 49%, O 25%, Ga 25%"}, {"frequency_cm-1": 110, "symmetry": "B1", "area_percent_of_strongest": 1, "kinetic_energy_and_motion": "Ba 50%, Ga 32%, O 19%"}, {"frequency_cm-1": 116, "symmetry": "A2", "area_percent_of_strongest": 7, "kinetic_energy_and_motion": "Ba 87%"}, {"frequency_cm-1": 125, "symmetry": "B2", "area_percent_of_strongest": 1, "kinetic_energy_and_motion": "Ba 45%, Ga 28%, O 27%"}, {"frequency_cm-1": 154, "symmetry": "A1", "area_percent_of_strongest": 14, "kinetic_energy_and_motion": "O 67%, Ga 22%"}, {"frequency_cm-1": 171, "symmetry": "B2", "area_percent_of_strongest": 4, "kinetic_energy_and_motion": "Ga 51%, O 37%"}, {"frequency_cm-1": 174, "symmetry": "A2", "area_percent_of_strongest": 2, "kinetic_energy_and_motion": "Ga 78%, O 18%"}, {"frequency_cm-1": 206, "symmetry": "B1", "area_percent_of_strongest": 23, "kinetic_energy_and_motion": "O 60%, Ga 40%"}, {"frequency_cm-1": 207, "symmetry": "A2", "area_percent_of_strongest": 16, "kinetic_energy_and_motion": "O 82%"}, {"frequency_cm-1": 221, "symmetry": "A1", "area_percent_of_strongest": 39, "kinetic_energy_and_motion": "O 63%, Ga 37%"}, {"frequency_cm-1": 245, "symmetry": "B2", "area_percent_of_strongest": 7, "kinetic_energy_and_motion": "Ga 73%, O 26%"}, {"frequency_cm-1": 254, "symmetry": "A2", "area_percent_of_strongest": 1, "kinetic_energy_and_motion": "Ga 77%, O 23%"}, {"frequency_cm-1": 261, "symmetry": "B1", "area_percent_of_strongest": 1, "kinetic_energy_and_motion": "O 62%, Ga 38%"}, {"frequency_cm-1": 262, "symmetry": "A1", "area_percent_of_strongest": 2, "kinetic_energy_and_motion": "Ga 53%, O 47%"}, {"frequency_cm-1": 269, "symmetry": "B1", "area_percent_of_strongest": 1, "kinetic_energy_and_motion": "Ga 67%, O 33%"}, {"frequency_cm-1": 283, "symmetry": "A1", "area_percent_of_strongest": 6, "kinetic_energy_and_motion": "O 69%, Ga 31%"}, {"frequency_cm-1": 292, "symmetry": "B2", "area_percent_of_strongest": 1, "kinetic_energy_and_motion": "O 85%"}, {"frequency_cm-1": 326, "symmetry": "B2", "area_percent_of_strongest": 1, "kinetic_energy_and_motion": "O 94%"}, {"frequency_cm-1": 370, "symmetry": "A1", "area_percent_of_strongest": 74, "kinetic_energy_and_motion": "O 63%, Ga 37%"}, {"frequency_cm-1": 402, "symmetry": "B2", "area_percent_of_strongest": 4, "kinetic_energy_and_motion": "O 51%, Ga 48%"}, {"frequency_cm-1": 420, "symmetry": "A2", "area_percent_of_strongest": 1, "kinetic_energy_and_motion": "O 84%, Ga 16%"}, {"frequency_cm-1": 432, "symmetry": "A1", "area_percent_of_strongest": 100, "kinetic_energy_and_motion": "O 75%, Ga 25%"}, {"frequency_cm-1": 476, "symmetry": "A2", "area_percent_of_strongest": 21, "kinetic_energy_and_motion": "O 75%, Ga 25%; stretches Ga–O"}, {"frequency_cm-1": 488, "symmetry": "A1", "area_percent_of_strongest": 47, "kinetic_energy_and_motion": "O 82%, Ga 18%; stretches Ga–O"}, {"frequency_cm-1": 507, "symmetry": "B1", "area_percent_of_strongest": 7, "kinetic_energy_and_motion": "O 75%, Ga 25%; stretches Ga–O"}, {"frequency_cm-1": 530, "symmetry": "B2", "area_percent_of_strongest": 3, "kinetic_energy_and_motion": "O 78%, Ga 22%; stretches Ga–O"}, {"frequency_cm-1": 676, "symmetry": "B1", "area_percent_of_strongest": 1, "kinetic_energy_and_motion": "O 93%; stretches Ga–O"}, {"frequency_cm-1": 676, "symmetry": "A2", "area_percent_of_strongest": 6, "kinetic_energy_and_motion": "O 89%; stretches Ga–O"}, {"frequency_cm-1": 681, "symmetry": "A1", "area_percent_of_strongest": 5, "kinetic_energy_and_motion": "O 89%; stretches Ga–O"}, {"frequency_cm-1": 694, "symmetry": "B2", "area_percent_of_strongest": 1, "kinetic_energy_and_motion": "O 91%; stretches Ga–O"}, {"frequency_cm-1": 705, "symmetry": "B1", "area_percent_of_strongest": 2, "kinetic_energy_and_motion": "O 90%; stretches Ga–O"}, {"frequency_cm-1": 763, "symmetry": "B2", "area_percent_of_strongest": "<1", "kinetic_energy_and_motion": "O 96%; stretches Ga–O"}, {"frequency_cm-1": 798, "symmetry": "B1", "area_percent_of_strongest": "<1", "kinetic_energy_and_motion": "O 98%; stretches Ga–O"}, {"frequency_cm-1": 804, "symmetry": "A2", "area_percent_of_strongest": 3, "kinetic_energy_and_motion": "O 92%; stretches Ga–O"}], "optical_modes_by_where_symmetry_allows_them": {"Raman": "9A2", "Raman and infrared": "10A1 + 9B1 + 11B2"}, "mean_electronic_permittivity": 3.22}, "ground_state": {"method": "r²SCAN", "program": "dft", "energy_above_hull_meV_per_atom": 11, "magnetic_order": "none"}, "notes_on_the_results": {"notes": ["Its lines under 50 cm⁻¹ aren't counted among the strongest, in the shares or in the efficiencies. They lie close to the laser's own line, and their areas go nearly as the inverse square of an unsure frequency. As calculated, and in percent of the strongest line above 50 cm⁻¹, the area is 80 at 32 cm⁻¹.", "The line at 370 cm⁻¹ is 74% as strong as the strongest, so the calculation's error could make them change places.", "In the vibration at 432 cm⁻¹, with the largest move of an atom taken as 0.1 Å, the first-order changes of length include −0.01 to +0.06 Å for Ga–O (1.84 Å long) and −0.06 to +0.01 Å for Ba–O (2.68 to 3.18 Å long, and changing most at 2.85).", "For the three strongest lines above 50 cm⁻¹, the sites with at least 15% of the kinetic energy are: O1 (69%) and Ga (25%) in the A1 line at 432 cm⁻¹; O2 (55%) and Ga (37%) in the A1 line at 370 cm⁻¹; O3 (81%) and Ga (18%) in the A1 line at 488 cm⁻¹. An element's sites are numbered in the structure's order.", "Polar modes are given at their transverse frequencies, with only the Raman area that is scattered within about 15 cm⁻¹ of those. Their longitudinal and oblique waves scatter at other frequencies, up to 812 cm⁻¹, and are left out of the lines, the total and the shares.", "A separate calculation of its harmonic spectrum, by frozen waves, found no imaginary mode at its own wavevectors.", "The remaining notes are on the crystal's structure and ground state.", "The crystal lies 11 meV per atom above another structure of this formula, one built by analogy with a form of BaFe₂O₄, in space group Cmc2_1."]}, "run_times": {"this_property": ["r²SCAN DFPT Γ-point phonons, permittivity and Born charges with their ground state (14 atoms, 48 k-points, further k-points of its own for the field's response): 37 s on 16 vCPUs (AMD EPYC).", "r²SCAN DFPT Raman tensors and χ⁽²⁾ with their ground state (14 atoms, 18 k-points, 75-point k-mesh for the density and further k-points of its own for the field's response): 55 s on 16 vCPUs (AMD EPYC).", "Together these used 25 vCPU-minutes."]}}